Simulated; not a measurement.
{"step": "CH4* → CH3* + H*", "face": "RuAl(110)", "about": "Part of a network of reactions for the thermal atomic layer deposition of RuAl on itself. The slab was cut from the crystal at rev-vdW-DF2's lattice (a = 2.993 Å), and is 6.3 Å thick, with its lowest 50% of atoms held and Al and Ru outermost. In rev-vdW-DF2 its surface energy is 42% above that of the lowest face that was tried, (100), at chemical potentials midway between those of the film's equilibria with its two neighbouring solids. In rev-vdW-DF2's tests of this slab with Cl, CO and an adatom, a finer k-mesh than the energies' moved an energy of adsorption by up to 0.007 eV (0.4%), a wider cell (where the site was the same) by 0.01 eV (0.6%), and more held layers by 0.05 eV (2.7%), where the percentages are of those energies' mean size. The clean slab has no moment in rev-vdW-DF2, but r²SCAN+rVV10 has a magnetic state that is 1 meV an atom lower, which isn't used.", "method": "Plane-wave PAW DFT in our DFT code. rev-vdW-DF2 made the structures and vibrations, from starts that learned potentials proposed, and r²SCAN+rVV10, optB88-vdW and RPBE are single points on those structures. optB88-vdW is close kin to rev-vdW-DF2, so their agreement shows little, and RPBE has no dispersion, so it binds large fragments too weakly. A star marks what is adsorbed. Each fragment is alone in its cell on a clean face, where a film that grows is crowded and rough. Energies are electronic, with no zero-point energy unless they say so. The slab is Al32Ru32, with its lowest 32 atoms held, in a cell of 1.01 nm² by 22.5 Å, with a dipole correction. Its k-mesh is 2×2 shifted for structures and 3×3 for energies, which are extrapolated from a Gaussian smearing of 0.2 eV. Each energy had a search for lower electronic states. rev-vdW-DF2's also tested for a magnet, and the other methods have spin only where it found one. Wavenumbers are with the slab held still, so by the reduced mass the stretch of a bond to one of its atoms is too low, by up to about half where that atom is much the lighter. Reactants and products are each at their lowest found, and apart, from runs that aren't among those timed here. Free molecules and solids were relaxed in rev-vdW-DF2 too, in cells and meshes of their own, and each method has one cutoff for them and the slab. Atoms count as bonded within 1.22 times the sum of their covalent radii plus 0.1 Å, and hollows of different stacking aren't told apart.", "search": "The learned potential PET-MAD began 18 scans and 40 guesses with the bonds half made, and refined the lowest, which it also tried at 24 other places. Another learned potential climbed from 32 copies of the lowest tops. DFT tried 2 of the lowest paths, and a lower one may exist. Moves between sites and conformers are taken to be faster than the step. One calculator jumped between all these structures, which is the likely cause of any warning on its trajectory's energy.", "known_errors": ["Against 15 barriers of small molecules on Ru, Rh, Ir and NiAl, derived from measurements (three are those of functionals that match molecular beams, one of them RPBE), the mean absolute error was 0.41 eV (46% of the mean size) in rev-vdW-DF2, 0.50 (55%) in r²SCAN+rVV10, 0.35 (39%) in optB88-vdW and 0.16 (18%) in RPBE. On average rev-vdW-DF2 put the 7 from the gas 0.56 eV (77%) too low, the 5 splittings on the surface 0.29 eV (31%) too low and the 3 recombinations 0.28 eV (22%) too high. In rev-vdW-DF2, 29 differences between them of over 0.2 eV (0.87 on average) were 58% off, and 86% had the right sign. So rev-vdW-DF2 missed our pass mark (0.2 eV and 25%, with differences under 50% off and 85% right in sign). RPBE met it. Trends between faces are barely tested. No measured case had a halogen, a precursor or a large ligand, or was on Mo or a silicide.", "A random 162 steps were searched again on PET-MAD alone, about three times as hard and from another seed. In rev-vdW-DF2 its top was over 0.1 eV lower (about 14% of a typical barrier) in 24, and that much higher in 11. Only 10 of the lower ones were converged saddles that lead to the products, and those were at most 0.5 eV lower.", "As a test of the program alone, VASP made r²SCAN+rVV10 single points on the same structures for 1099 steps of smaller fragments without spin. Its barriers differed from our DFT code's by a mean 0.004 eV (0.6% of their mean size), and by at most 0.03."], "outcome": "The top is a saddle that was converged on DFT's forces, with a negative curvature along its mode. DFT relaxations from its two sides gave the structures before and after it. Those could stop at 0.05 eV/Å, so either may be a shelf and no true minimum.", "top_above_the_reactants_eV": {"rev-vdW-DF2": 0.6, "r²SCAN+rVV10": 0.6, "optB88-vdW": 0.69, "RPBE": 0.75, "range": "0.15 eV, 23% of their mean size (0.09 eV without RPBE)"}, "top_above_the_free_molecule_eV": {"rev-vdW-DF2": 0.4, "r²SCAN+rVV10": 0.35, "optB88-vdW": 0.47, "RPBE": 0.88, "range": "0.53 eV, 101% of their mean size (0.12 eV without RPBE)", "signs": "agree"}, "reaction_energy_eV": {"rev-vdW-DF2": -0.2, "r²SCAN+rVV10": -0.37, "optB88-vdW": -0.04, "RPBE": 0.13, "range": "0.50 eV, 270% of their mean size (0.33 eV without RPBE)", "signs": "differ, but only by RPBE's"}, "rates": {"about": "By transition-state theory, at kT/h over the highest in free energy of the top and the two sides, with no tunnelling, diffusion or count of equivalent paths. Where two fragments meet, a constant is per site, and is to be multiplied by both coverages. The adsorbate's atoms vibrate harmonically on a rigid slab, with imaginary modes and those under 50 cm⁻¹ raised to that, which understates the entropy of what is loosely bound.", "°C": [200, 300, 400], "forward": {"rev-vdW-DF2_zero_point_change_to_the_top_eV": -0.12, "rev-vdW-DF2_prefactor_over_the_top_at_300_°C_per_s": "5.2e+11", "log10_rate_constant_per_s": {"rev-vdW-DF2": [6.6, 7.5, 8.2], "r²SCAN+rVV10": [6.6, 7.5, 8.1], "optB88-vdW": [5.7, 6.7, 7.5], "RPBE": [4.9, 6.1, 7.0], "range": [1.7, 1.4, 1.2], "range_without_RPBE": [0.9, 0.8, 0.7]}}, "backward": {"rev-vdW-DF2_zero_point_change_to_the_top_eV": 0.02, "rev-vdW-DF2_prefactor_over_the_top_at_300_°C_per_s": "1.7e+14", "log10_rate_constant_per_s": {"rev-vdW-DF2": [5.4, 7.0, 8.2], "r²SCAN+rVV10": [3.5, 5.5, 6.8], "optB88-vdW": [6.1, 7.6, 8.7], "RPBE": [7.3, 8.6, 9.5], "range": [3.8, 3.1, 2.7], "range_without_RPBE": [2.6, 2.1, 1.9]}}, "from_the_gas": {"about": "Of an ideal gas that is trapped at every collision, and then either leaves or takes this step, on 15 sites a nm².", "collisions_per_site_and_s_at_10_Pa": [20000.0, 18000.0, 17000.0], "log10_chance_per_collision": {"rev-vdW-DF2": [-4.6, -4.0, -3.4], "r²SCAN+rVV10": [-4.1, -3.5, -3.1], "optB88-vdW": [-5.4, -4.6, -3.9], "RPBE": [-9.8, -8.2, -7.0], "range": [5.7, 4.7, 3.9], "range_without_RPBE": [1.3, 1.1, 0.8]}}}, "in_rev-vdW-DF2": {"apart": {"CH4*": "no bond to the slab", "CH3*": "C to 1 Al and 2 Ru", "H*": "H to 2 Ru"}, "along_the_path": {"before": {"eV_against_the_top_on_the_structures_mesh": -0.61, "parting_C1–H4_Å": 1.12, "bonded": "no bond to the slab"}, "top": {"eV_against_the_top_on_the_structures_mesh": 0.0, "parting_C1–H4_Å": 1.55, "bonded": "C to 1 Ru; H to 1 Ru"}, "after": {"eV_against_the_top_on_the_structures_mesh": -0.83, "parting_C1–H4_Å": 2.98, "bonded": "C to 2 Ru; H to 1 Ru; H to 2 Ru"}}, "at_the_top": {"bonds_to_the_slab_Å": {"C1–Ru(s)": [2.31], "H4–Ru(s)": [1.68]}, "own_bonds_Å": {"C1–H2": 1.1, "C1–H3": 1.09, "C1–H5": 1.1}, "bader_charge_e": -0.18, "bader_charges_e": {"C1": -0.2, "H2": 0.01, "H3": 0.03, "H4": -0.04, "H5": 0.01}, "work_function_eV": {"clean": 4.91, "with_it": 4.72}, "d_band_centre_of_the_bonded_atoms_when_clean_eV": -0.83, "largest_move_of_a_slab_atom_Å": 0.17, "wavenumbers_cm-1": "971i 64 86 95 250 379 739 842 1171 1404 1409 1754 2959 3045 3052", "structure_Å": "C1 0.00 0.00 2.44; H2 -0.97 0.10 2.94; H3 0.56 0.93 2.54; H4 -0.64 -0.90 1.34; H5 0.57 -0.82 2.89; Ru(s) 0.02 0.04 0.13"}}, "notes": ["In RPBE the reactant lies above the free molecule at this structure, so that method's rates here mean little.", "No barrier was sought between the gas and its adsorbed state."], "run_times": ["a search for a fragment's poses with the learned potential PET-MAD (69 atoms): 137 s on 16 vCPUs (Intel Xeon).", "a search for a step's saddles with the learned potential PET-MAD (69 atoms): 811 s on 16 vCPUs (AMD EPYC).", "rev-vdW-DF2 search for a saddle and its ends in our DFT code, with the learned potential PET-MAD choosing the steps (69 atoms): 513 s on 16 vCPUs (Intel Xeon).", "rev-vdW-DF2 relaxation of a slab in our DFT code (64 atoms): 22 s on 16 vCPUs (AMD EPYC).", "rev-vdW-DF2 single point on a slab in our DFT code, with a search for lower electronic states, 3 runs (64 to 69 atoms): 40 to 603 s each on 16 vCPUs (Intel Xeon).", "r²SCAN+rVV10 single point on a slab in our DFT code, with a search for lower electronic states, 2 runs (64 to 69 atoms): 60 to 216 s each on 16 vCPUs (AMD EPYC, Intel Xeon).", "optB88-vdW single point on a slab in our DFT code, with a search for lower electronic states, 2 runs (64 to 69 atoms): 30 to 61 s each on 16 vCPUs (AMD EPYC, Intel Xeon).", "RPBE single point on a slab in our DFT code, with a search for lower electronic states, 2 runs (64 to 69 atoms): 22 to 26 s each on 16 vCPUs (AMD EPYC, Intel Xeon).", "searches for saddles and their ends with a learned potential, and not DFT (69 atoms): 8 s on one shared H100.", "rev-vdW-DF2 force constants of an adsorbate by finite differences in our DFT code (69 atoms): 377 s on 16 vCPUs (Intel Xeon)."]}